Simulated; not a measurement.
{"series": "A free film of a compound in the phase polar orthorhombic (Pca2₁) with (111) faces, 6 layers of cations thick, at its crystal's own lattice, with 1 × (OH⁻ added on the polarisation's positive face and H⁺ added on its negative one) in the cell, doped with 1 × (2 La for the host's cation and 1 O vacancy) in the cell", "what_changes": "the compound", "about": "These values are gathered from the members' own records, and the series may have further members that aren't given here. A pair of members is compared in the methods that have both. The methods disagree on it if two put it in opposite orders, each by more than any stated margin, and it's otherwise too close to tell if one is within that margin. Signs are counted likewise. A percentage is null where the mean size is within the margin. Agreement between methods doesn't show that they're right.", "quantities": [{"quantity": "the segregation energy from the middle to the top layer, in eV for each atom of the first-named dopant", "methods_and_checks": ["Single points, in VASP unless another code is named, on r²SCAN+rVV10 structures that the learned potential PET-MAD searched, at 0 K with static nuclei. One-shot HSE06 is HSE06's energy and levels on r²SCAN+rVV10's orbitals, without self-consistency. Each member is in the lowest form that was found to keep its phase and its dopants' depth, and their sites in those needn't be alike. r²SCAN+rVV10's segregation energies, against 4 estimated from annealed surfaces (Y in ZrO2 and Al2O3, Ca in MgO and Mg in Al2O3): 143% off on average (our mark is 50%), and 3 are too large in size; 4 of 4 have the right sign. This missed our marks. Their trends across dopants, and the solution energies, are unchecked. A search with twice the effort, from another seed, found a lower form, by over 0.05 eV a cell, in 3 of 35 of the dopants' depths that keep their phase. The largest gain was 1.05 eV a cell, or 70% of their mean solution energy."], "members": [{"member": "HfO2", "note": "Its record lists doubts. Its top is the polarisation's negative face.", "r²SCAN+rVV10": -1.157, "r²SCAN": -1.099, "PBEsol": -0.996, "LDA": -1.051, "one-shot HSE06": -1.048}, {"member": "ZrO2", "note": "Its record lists doubts. Its top is the polarisation's negative face.", "r²SCAN+rVV10": -1.118, "r²SCAN": -1.058, "PBEsol": -0.991, "LDA": -1.076, "one-shot HSE06": -1.031}, {"member": "Hf0.5Zr0.5O2", "note": "Its record lists doubts. Its top is the polarisation's negative face.", "r²SCAN+rVV10": -1.11, "r²SCAN": -1.052, "PBEsol": -0.959, "LDA": -1.015, "one-shot HSE06": -0.989}], "agreement": {"margin": 0.03, "all methods": {"on_each_member's_sign": {"agree": 3, "disagree": 0}, "on_each_pair's_order": {"agree": 1, "disagree": 0, "too_close_to_tell": 2}}, "r²SCAN against r²SCAN+rVV10": {"on_each_member's_sign": {"agree": 3, "disagree": 0}, "on_each_pair's_order": {"agree": 2, "disagree": 0, "too_close_to_tell": 1}, "mean_difference": 0.0587, "mean_absolute_difference_as_percent_of_the_mean_size": 5.2, "mean_absolute_difference_in_changes_between_members_as_percent_of_their_mean_size": 4.3}, "PBEsol against r²SCAN+rVV10": {"on_each_member's_sign": {"agree": 3, "disagree": 0}, "on_each_pair's_order": {"agree": 1, "disagree": 0, "too_close_to_tell": 2}, "mean_difference": 0.146, "mean_absolute_difference_as_percent_of_the_mean_size": 13.0, "mean_absolute_difference_in_changes_between_members_as_percent_of_their_mean_size": 72.3}, "LDA against r²SCAN+rVV10": {"on_each_member's_sign": {"agree": 3, "disagree": 0}, "on_each_pair's_order": {"agree": 1, "disagree": 0, "too_close_to_tell": 2}, "mean_difference": 0.081, "mean_absolute_difference_as_percent_of_the_mean_size": 7.2, "mean_absolute_difference_in_changes_between_members_as_percent_of_their_mean_size": 136.2}, "one-shot HSE06 against r²SCAN+rVV10": {"on_each_member's_sign": {"agree": 3, "disagree": 0}, "on_each_pair's_order": {"agree": 1, "disagree": 0, "too_close_to_tell": 2}, "mean_difference": 0.106, "mean_absolute_difference_as_percent_of_the_mean_size": 9.4, "mean_absolute_difference_in_changes_between_members_as_percent_of_their_mean_size": 72.3}}}, {"quantity": "the segregation energy from the middle to the bottom layer, in eV for each atom of the first-named dopant", "methods_and_checks": ["Single points, in VASP unless another code is named, on r²SCAN+rVV10 structures that the learned potential PET-MAD searched, at 0 K with static nuclei. One-shot HSE06 is HSE06's energy and levels on r²SCAN+rVV10's orbitals, without self-consistency. Each member is in the lowest form that was found to keep its phase and its dopants' depth, and their sites in those needn't be alike. r²SCAN+rVV10's segregation energies, against 4 estimated from annealed surfaces (Y in ZrO2 and Al2O3, Ca in MgO and Mg in Al2O3): 143% off on average (our mark is 50%), and 3 are too large in size; 4 of 4 have the right sign. This missed our marks. Their trends across dopants, and the solution energies, are unchecked. A search with twice the effort, from another seed, found a lower form, by over 0.05 eV a cell, in 3 of 35 of the dopants' depths that keep their phase. The largest gain was 1.05 eV a cell, or 70% of their mean solution energy."], "members": [{"member": "HfO2", "note": "Its record lists doubts. Its top is the polarisation's negative face.", "r²SCAN+rVV10": -1.594, "r²SCAN": -1.527, "PBEsol": -1.39, "LDA": -1.487, "one-shot HSE06": -1.48}, {"member": "ZrO2", "note": "Its record lists doubts. Its top is the polarisation's negative face.", "r²SCAN+rVV10": -1.445, "r²SCAN": -1.382, "PBEsol": -1.304, "LDA": -1.421, "one-shot HSE06": -1.396}, {"member": "Hf0.5Zr0.5O2", "note": "Its record lists doubts. Its top is the polarisation's negative face.", "r²SCAN+rVV10": -1.415, "r²SCAN": -1.356, "PBEsol": -1.263, "LDA": -1.351, "one-shot HSE06": -1.348}], "agreement": {"margin": 0.03, "all methods": {"on_each_member's_sign": {"agree": 3, "disagree": 0}, "on_each_pair's_order": {"agree": 2, "disagree": 0, "too_close_to_tell": 1}}, "r²SCAN against r²SCAN+rVV10": {"on_each_member's_sign": {"agree": 3, "disagree": 0}, "on_each_pair's_order": {"agree": 2, "disagree": 0, "too_close_to_tell": 1}, "mean_difference": 0.063, "mean_absolute_difference_as_percent_of_the_mean_size": 4.2, "mean_absolute_difference_in_changes_between_members_as_percent_of_their_mean_size": 4.5}, "PBEsol against r²SCAN+rVV10": {"on_each_member's_sign": {"agree": 3, "disagree": 0}, "on_each_pair's_order": {"agree": 2, "disagree": 0, "too_close_to_tell": 1}, "mean_difference": 0.166, "mean_absolute_difference_as_percent_of_the_mean_size": 11.2, "mean_absolute_difference_in_changes_between_members_as_percent_of_their_mean_size": 35.2}, "LDA against r²SCAN+rVV10": {"on_each_member's_sign": {"agree": 3, "disagree": 0}, "on_each_pair's_order": {"agree": 2, "disagree": 0, "too_close_to_tell": 1}, "mean_difference": 0.065, "mean_absolute_difference_as_percent_of_the_mean_size": 4.4, "mean_absolute_difference_in_changes_between_members_as_percent_of_their_mean_size": 46.4}, "one-shot HSE06 against r²SCAN+rVV10": {"on_each_member's_sign": {"agree": 3, "disagree": 0}, "on_each_pair's_order": {"agree": 2, "disagree": 0, "too_close_to_tell": 1}, "mean_difference": 0.0767, "mean_absolute_difference_as_percent_of_the_mean_size": 5.2, "mean_absolute_difference_in_changes_between_members_as_percent_of_their_mean_size": 36.3}}}, {"quantity": "the solution energy in the middle, against the dopants' and the host's own compounds, in eV for each atom of the first-named dopant", "methods_and_checks": ["Single points, in VASP unless another code is named, on r²SCAN+rVV10 structures that the learned potential PET-MAD searched, at 0 K with static nuclei. One-shot HSE06 is HSE06's energy and levels on r²SCAN+rVV10's orbitals, without self-consistency. Each member is in the lowest form that was found to keep its phase and its dopants' depth, and their sites in those needn't be alike. r²SCAN+rVV10's segregation energies, against 4 estimated from annealed surfaces (Y in ZrO2 and Al2O3, Ca in MgO and Mg in Al2O3): 143% off on average (our mark is 50%), and 3 are too large in size; 4 of 4 have the right sign. This missed our marks. Their trends across dopants, and the solution energies, are unchecked. A search with twice the effort, from another seed, found a lower form, by over 0.05 eV a cell, in 3 of 35 of the dopants' depths that keep their phase. The largest gain was 1.05 eV a cell, or 70% of their mean solution energy."], "members": [{"member": "HfO2", "note": "Its record lists doubts. Its top is the polarisation's negative face.", "r²SCAN+rVV10": 0.501, "r²SCAN": 0.462, "PBEsol": 0.34, "LDA": 0.273, "one-shot HSE06": 0.362}, {"member": "ZrO2", "note": "Its record lists doubts. Its top is the polarisation's negative face.", "r²SCAN+rVV10": 0.429, "r²SCAN": 0.378, "PBEsol": 0.272, "LDA": 0.253, "one-shot HSE06": 0.284}, {"member": "Hf0.5Zr0.5O2", "note": "Its record lists doubts. Its top is the polarisation's negative face.", "r²SCAN+rVV10": 0.36, "r²SCAN": 0.328, "PBEsol": 0.218, "LDA": 0.147, "one-shot HSE06": 0.236}], "agreement": {"margin": 0.03, "all methods": {"on_each_member's_sign": {"agree": 3, "disagree": 0}, "on_each_pair's_order": {"agree": 2, "disagree": 0, "too_close_to_tell": 1}}, "r²SCAN against r²SCAN+rVV10": {"on_each_member's_sign": {"agree": 3, "disagree": 0}, "on_each_pair's_order": {"agree": 3, "disagree": 0}, "mean_difference": -0.0407, "mean_absolute_difference_as_percent_of_the_mean_size": 9.5, "mean_absolute_difference_in_changes_between_members_as_percent_of_their_mean_size": 13.5}, "PBEsol against r²SCAN+rVV10": {"on_each_member's_sign": {"agree": 3, "disagree": 0}, "on_each_pair's_order": {"agree": 3, "disagree": 0}, "mean_difference": -0.153, "mean_absolute_difference_as_percent_of_the_mean_size": 35.7, "mean_absolute_difference_in_changes_between_members_as_percent_of_their_mean_size": 13.5}, "LDA against r²SCAN+rVV10": {"on_each_member's_sign": {"agree": 3, "disagree": 0}, "on_each_pair's_order": {"agree": 2, "disagree": 0, "too_close_to_tell": 1}, "mean_difference": -0.206, "mean_absolute_difference_as_percent_of_the_mean_size": 47.8, "mean_absolute_difference_in_changes_between_members_as_percent_of_their_mean_size": 36.9}, "one-shot HSE06 against r²SCAN+rVV10": {"on_each_member's_sign": {"agree": 3, "disagree": 0}, "on_each_pair's_order": {"agree": 3, "disagree": 0}, "mean_difference": -0.136, "mean_absolute_difference_as_percent_of_the_mean_size": 31.6, "mean_absolute_difference_in_changes_between_members_as_percent_of_their_mean_size": 14.9}}}, {"quantity": "the solution energy in the top layer, against the dopants' and the host's own compounds, in eV for each atom of the first-named dopant", "methods_and_checks": ["Single points, in VASP unless another code is named, on r²SCAN+rVV10 structures that the learned potential PET-MAD searched, at 0 K with static nuclei. One-shot HSE06 is HSE06's energy and levels on r²SCAN+rVV10's orbitals, without self-consistency. Each member is in the lowest form that was found to keep its phase and its dopants' depth, and their sites in those needn't be alike. r²SCAN+rVV10's segregation energies, against 4 estimated from annealed surfaces (Y in ZrO2 and Al2O3, Ca in MgO and Mg in Al2O3): 143% off on average (our mark is 50%), and 3 are too large in size; 4 of 4 have the right sign. This missed our marks. Their trends across dopants, and the solution energies, are unchecked. A search with twice the effort, from another seed, found a lower form, by over 0.05 eV a cell, in 3 of 35 of the dopants' depths that keep their phase. The largest gain was 1.05 eV a cell, or 70% of their mean solution energy."], "members": [{"member": "HfO2", "note": "Its record lists doubts. Its top is the polarisation's negative face.", "r²SCAN+rVV10": -0.657, "r²SCAN": -0.637, "PBEsol": -0.656, "LDA": -0.778, "one-shot HSE06": -0.686}, {"member": "ZrO2", "note": "Its record lists doubts. Its top is the polarisation's negative face.", "r²SCAN+rVV10": -0.69, "r²SCAN": -0.68, "PBEsol": -0.719, "LDA": -0.823, "one-shot HSE06": -0.747}, {"member": "Hf0.5Zr0.5O2", "note": "Its record lists doubts. Its top is the polarisation's negative face.", "r²SCAN+rVV10": -0.75, "r²SCAN": -0.725, "PBEsol": -0.742, "LDA": -0.868, "one-shot HSE06": -0.753}], "agreement": {"margin": 0.03, "all methods": {"on_each_member's_sign": {"agree": 3, "disagree": 0}, "on_each_pair's_order": {"agree": 2, "disagree": 0, "too_close_to_tell": 1}}, "r²SCAN against r²SCAN+rVV10": {"on_each_member's_sign": {"agree": 3, "disagree": 0}, "on_each_pair's_order": {"agree": 3, "disagree": 0}, "mean_difference": 0.0183, "mean_absolute_difference_as_percent_of_the_mean_size": 2.6, "mean_absolute_difference_in_changes_between_members_as_percent_of_their_mean_size": 16.1}, "PBEsol against r²SCAN+rVV10": {"on_each_member's_sign": {"agree": 3, "disagree": 0}, "on_each_pair's_order": {"agree": 2, "disagree": 0, "too_close_to_tell": 1}, "mean_difference": -0.00667, "mean_absolute_difference_as_percent_of_the_mean_size": 1.8, "mean_absolute_difference_in_changes_between_members_as_percent_of_their_mean_size": 39.8}, "LDA against r²SCAN+rVV10": {"on_each_member's_sign": {"agree": 3, "disagree": 0}, "on_each_pair's_order": {"agree": 3, "disagree": 0}, "mean_difference": -0.124, "mean_absolute_difference_as_percent_of_the_mean_size": 17.7, "mean_absolute_difference_in_changes_between_members_as_percent_of_their_mean_size": 16.1}, "one-shot HSE06 against r²SCAN+rVV10": {"on_each_member's_sign": {"agree": 3, "disagree": 0}, "on_each_pair's_order": {"agree": 2, "disagree": 0, "too_close_to_tell": 1}, "mean_difference": -0.0297, "mean_absolute_difference_as_percent_of_the_mean_size": 4.2, "mean_absolute_difference_in_changes_between_members_as_percent_of_their_mean_size": 58.1}}}, {"quantity": "the change in the top's vacuum level over the bottom's, with the dopants in the top layer, in eV", "methods_and_checks": ["Single points, in VASP unless another code is named, on r²SCAN+rVV10 structures that the learned potential PET-MAD searched, at 0 K with static nuclei. One-shot HSE06 is HSE06's energy and levels on r²SCAN+rVV10's orbitals, without self-consistency. Each member is in the lowest form that was found to keep its phase and its dopants' depth, and their sites in those needn't be alike. It hasn't been checked against measurements. A search with twice the effort, from another seed, found a lower form, by over 0.05 eV a cell, in 3 of 35 of the dopants' depths that keep their phase. The largest gain was 1.05 eV a cell, or 70% of their mean solution energy. With hydrogen on the faces, the levels depend on which of several nearly tied arrangements is lowest. In 33 of our first 94 watered films with several forms, those within 0.1 eV of each other differed by over 0.5 eV in the vacuum's step, and by up to 1.9 eV, or 30% of an ionisation energy. A doped film often has several nearly tied forms, and which is lowest can change the vacuum's step by 1 eV, or as much as its whole size."], "members": [{"member": "HfO2", "note": "Its record lists doubts. Its top is the polarisation's negative face.", "r²SCAN+rVV10": -0.67, "r²SCAN": -0.67, "PBEsol": -0.65, "LDA": -0.67}, {"member": "ZrO2", "note": "Its record lists doubts. Its top is the polarisation's negative face.", "r²SCAN+rVV10": -0.59, "r²SCAN": -0.59, "PBEsol": -0.58, "LDA": -0.58}, {"member": "Hf0.5Zr0.5O2", "note": "Its record lists doubts. Its top is the polarisation's negative face.", "r²SCAN+rVV10": -0.6, "r²SCAN": -0.6, "PBEsol": -0.59, "LDA": -0.6}], "agreement": {"margin": 0.05, "all methods": {"on_each_member's_sign": {"agree": 3, "disagree": 0}, "on_each_pair's_order": {"agree": 2, "disagree": 0, "too_close_to_tell": 1}}, "r²SCAN against r²SCAN+rVV10": {"on_each_member's_sign": {"agree": 3, "disagree": 0}, "on_each_pair's_order": {"agree": 2, "disagree": 0, "too_close_to_tell": 1}, "mean_difference": 0.0, "mean_absolute_difference_as_percent_of_the_mean_size": 0.0, "mean_absolute_difference_in_changes_between_members_as_percent_of_their_mean_size": 0.0}, "PBEsol against r²SCAN+rVV10": {"on_each_member's_sign": {"agree": 3, "disagree": 0}, "on_each_pair's_order": {"agree": 2, "disagree": 0, "too_close_to_tell": 1}, "mean_difference": 0.0133, "mean_absolute_difference_as_percent_of_the_mean_size": 2.2, "mean_absolute_difference_in_changes_between_members_as_percent_of_their_mean_size": 12.5}, "LDA against r²SCAN+rVV10": {"on_each_member's_sign": {"agree": 3, "disagree": 0}, "on_each_pair's_order": {"agree": 2, "disagree": 0, "too_close_to_tell": 1}, "mean_difference": 0.00333, "mean_absolute_difference_as_percent_of_the_mean_size": 0.5, "mean_absolute_difference_in_changes_between_members_as_percent_of_their_mean_size": 12.5}}}]}